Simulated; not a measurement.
{"formula": "Li3NbO4", "space_group": "I-43m", "property": "elastic stiffness", "method": {"name": "r²SCAN, from the stresses under strains of about 1% with the atoms relaxed, at 0 K", "program": "dft", "known_error": "In our tests of r²SCAN on semiconductors and insulators without moments, the bulk modulus was typically 6% from the measured one (167 crystals), and the shear modulus 4%, mostly too high (57)."}, "notes": ["The constants are the independent ones, in Voigt's notation.", "The first three moduli are a polycrystal's, as Hill's means of Reuss's and Voigt's bounds, and they give the sound speeds and the Debye temperature. The hydrostatic bulk modulus is a single crystal's, in the limit of zero pressure. The minimum conductivity is Cahill's estimate of what vibrations alone would carry in the same solid fully disordered, at high temperature, and isn't the crystal's.", "An elastically stable crystal can still have unstable vibrations.", "The remaining notes are on the crystal's structure and ground state.", "In a wide-gap oxide of Ti, V, Nb, Ta, Mo or W, the gap in r²SCAN is typically 0 to 15% below the measured edge of absorption, by our tests."], "structure": {"cell": {"a": 8.397}, "sites": [["Li", "24g", 0.121, 0.121, 0.3938], ["Nb", "8c", 0.3594, 0.3594, 0.3594], ["O", "8c", 0.1134, 0.1134, 0.1134], ["O", "24g", 0.1229, 0.1229, 0.6373]], "relaxed_in": "r²SCAN", "starting_structure": "a measured one from the Crystallography Open Database"}, "values": {"bulk_modulus_GPa": 104, "shear_modulus_GPa": 64.6, "young_modulus_GPa": 161, "poisson_ratio": 0.24, "elastically_stable": true, "elastic_constants_GPa": {"C11": 156, "C12": 78.3, "C44": 90.5}, "density_g_per_cm3": 3.99, "hydrostatic_bulk_modulus_GPa": 104, "bulk_modulus_bounds_GPa": [104, 104], "shear_modulus_bounds_GPa": [59.3, 69.9], "universal_anisotropy_index": 0.9, "bulk_over_shear_modulus": 1.61, "young_moduli_along_x_y_z_GPa": [104, 104, 104], "linear_compressibilities_along_x_y_z_per_TPa": [3.19, 3.19, 3.19], "longitudinal_sound_speed_km_per_s": 6.91, "transverse_sound_speed_km_per_s": 4.03, "mean_sound_speed_km_per_s": 4.47, "debye_temperature_K": 633, "minimum_lattice_thermal_conductivity_W_per_m_K": 1.9}, "ground_state": {"method": "r²SCAN", "program": "dft", "energy_above_hull_meV_per_atom": 0, "magnetic_order": "none"}, "run_times": {"this_property": ["r²SCAN relaxation in a fixed cell for the elastic constants, 3 runs (32 atoms, 4×4×4 k-mesh): from 11 s (3 steps) to 59 s (8 steps) on 16 vCPUs (AMD EPYC), summing to 1.7 min."]}}